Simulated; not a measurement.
{"formula": "BaO", "space_group": "Fm-3m", "property": "the optical frequencies, with the atoms that move in each", "method": {"name": "lattice dynamics at Γ, starting from the crystal as relaxed in optB86b-vdW", "program": "VASP 6.6.1", "run_in": "optB86b-vdW", "as_run": ["VASP calculated the vibrations at Γ from displacements in optB86b-vdW, for the relaxed crystal."], "in_general": "The harmonic frequencies at the zone centre of the primitive cell are calculated in the ground state's own method and magnetic order, for a metal or an insulator. They leave out the longitudinal shift, anharmonicity and the rest of the zone, so they can't show that a crystal is stable. Against 15 or more crystals' measurements, r²SCAN's and HSE06's highest frequency was typically 2 or 3% off, more if soft. Our DFT code gives the force constants, or VASP the forces on displaced atoms, from which our own scripts take them. The scripts impose the crystal's symmetry and the acoustic sum rule, and find the modes."}, "notes": ["VASP calculated the vibrations at Γ from displacements in optB86b-vdW, for the relaxed crystal."], "structure": {"cell": {"a": 5.521}, "sites": [["Ba", "4a", 0, 0, 0], ["O", "4b", 0.5, 0.5, 0.5]], "relaxed_in": "optB86b-vdW", "starting_structure": "a measured one from the Crystallography Open Database"}, "values": {"lowest_optical_vibration_at_Γ_in_cm⁻¹": 103, "highest_vibration_at_Γ_without_the_longitudinal_shift_in_cm⁻¹": 103}, "notes_on_the_results": {"notes": ["Optical vibrations at Γ in cm⁻¹: 103 (×3). Its kinetic energy is 90% O and 10% Ba. In a polar crystal these are the transverse frequencies.", "Each element's frequency in cm⁻¹, if one of its atoms moved in every primitive cell, all in step, with the other atoms held, as a root mean square over sites and directions: Ba 33 and O 97. That leaves out the forces between an atom and its own copies, the nearest 3.9 Å away, so an atom that moved alone could be far faster. The root mean square of all the frequencies at Γ, with the three acoustic ones as zero, is 73 cm⁻¹."]}, "run_times": {"this_calculation": ["VASP, optB86b-vdW forces in one displaced cell for Γ phonons, 2 runs (2 atoms, 7×7×7 k-mesh): 18 to 30 s each on 16 vCPUs (AMD EPYC)."]}}